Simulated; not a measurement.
{"formula": "CaYSi4", "space_group": "I-4m2", "property": "optical response and colour of a metal", "method": {"name": "r²SCAN", "program": "dft", "known_error": "In our tests on 21 metals, its reflectance near 633 nm missed the measured one by 4 percentage points in the median, but by 19 to 28 in copper, TiN and AuAl₂, and in an earlier test by 38 in VN."}, "notes": ["The spectrum is that of independent particles, without local fields or spin–orbit coupling. The free electrons' damping isn't calculated, but taken as 0.1 eV. The transitions between bands are smeared by 0.1 eV, and their lifetimes, which would smooth peaks and dips, are left out.", "A reflectance is a flat surface's at normal incidence, and the colour is that of its mirror reflection in daylight. They and ε are means over polarisations. The film is free-standing and has that mean ε, and the sunlight is AM1.5G. The sphere is far smaller than the wavelength, and a value for a range is a mean over photon energy.", "The lowest plasmon is taken as the first energy at which ε₁ rises through zero with an ε₂ under 2, or under 5 if that zero is sharp. The strongest peak of energy loss can lie far higher. Over 8 eV ε₁ often grazes zero, so the plasmon can be many eV wide, and another zero could have counted. Its energy hasn't been tested against measurement."], "structure": {"cell": {"a": 4.257, "c": 13.237}, "sites": [["Ca", "2a", 0, 0, 0], ["Y", "2c", 0, 0.5, 0.25], ["Si", "4e", 0, 0, 0.4126], ["Si", "4f", 0, 0.5, 0.6646]], "relaxed_in": "r²SCAN", "starting_structure": "a guess, made by putting other elements into another crystal's structure, and relaxing or resizing it with learned potentials"}, "values": {"unscreened_plasma_energy_of_free_electrons_eV": 4.66, "least_unscreened_plasma_energy_over_polarisations_eV": 3.05, "polarisation_of_plasmon_and_onset": "across c", "lowest_plasmon_eV": 15.49, "interband_onset_eV": null, "reflectance_percent": {"450 nm": 49, "550 nm": 54, "633 nm": 57, "650 nm": 58}, "permittivity_at_633_nm": {"ε1": -3.0, "ε2": 20}, "interband_ε2": {"0.5 eV": 37, "0.75 eV": 30, "1 eV": 30, "1.25 eV": 25, "1.5 eV": 26, "2 eV": 19, "3 eV": 13, "5 eV": 7.9}, "plasmonic_quality_−ε1/ε2_at_633_nm": 0.15, "colour_CIELAB": {"L*": 78, "a*": 1, "b*": 5, "C*": 5}, "sunlight_absorbed_by_an_opaque_piece_percent": 41, "daylight_through_a_10_nm_film_percent": 26, "width_of_hyperbolic_range_eV": 0.0, "absorption_of_a_small_sphere_in_water_um2_per_um3": {"400 to 700 nm": 17, "700 to 1350 nm": 5.0}, "mean_interband_ε2_from_800_to_2500_nm": 29}, "ground_state": {"method": "r²SCAN", "program": "dft", "energy_above_hull_meV_per_atom": 43, "magnetic_order": "none"}, "notes_on_the_results": {"notes": ["The free electrons' plasma energy is 4.66 eV (5.3 across c and 3.0 along c). The plasmon is given for light polarised across c, where the crystal conducts best. With the transitions between bands, the lowest plasmon lies at 15.49 eV, where that polarisation's ε₁ rises through zero and ε₂, with the free electrons' part, is 0.13.", "For light polarised across c, the ε₂ of the transitions between bands is already over 1 at 0.3 eV, the lowest energy that is looked at, so no onset is given. A clear window, in which it stays under 1 just above the plasmon, is looked for only where the plasmon lies under 5 eV.", "At 633 nm, by axis, ε is −4.7 + 18i across c and 0.52 + 25i along c.", "The absorption of a small sphere of it in water has no strong, clear peak between 0.5 and 5 eV, but rises to 67 μm² per μm³ by 5 eV. The sphere's plasmon needs ε₁ near −3.5 and a small ε₂.", "From 0.57 eV to 2.01 eV, ε₁ is negative for one polarisation and positive for another, and that is the widest of several such stretches. But to count as hyperbolic it has to be larger in size than ε₂ in both, and no such range is 0.05 eV wide. Within that stretch it comes nearest at 0.76 eV, where ε is −29 + 39i across c and 15 + 27i along c."]}, "run_times": {"this_property": ["r²SCAN single point with independent-particle optics (6 atoms, 512 k-points, 65 bands, k·p interpolation between the k-points): 46 s on 4 vCPUs (AMD EPYC)."]}}